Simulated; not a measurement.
{"formula": "Mg3IrSn3", "space_group": "P6_3/mmc", "property": "optical response and colour of a metal", "method": {"name": "r²SCAN", "program": "dft", "known_error": "In our tests on 21 metals, its reflectance near 633 nm missed the measured one by 4 percentage points in the median, but by 19 to 28 in copper, TiN and AuAl₂, and in an earlier test by 38 in VN."}, "notes": ["The spectrum is that of independent particles, without local fields or spin–orbit coupling. The free electrons' damping isn't calculated, but taken as 0.1 eV. The transitions between bands are smeared by 0.1 eV, and their lifetimes, which would smooth peaks and dips, are left out.", "A reflectance is a flat surface's at normal incidence, and the colour is that of its mirror reflection in daylight. They and ε are means over polarisations. The film is free-standing and has that mean ε, and the sunlight is AM1.5G. The sphere is far smaller than the wavelength, and a value for a range is a mean over photon energy.", "The lowest plasmon is taken as the first energy at which ε₁ rises through zero with an ε₂ under 2, or under 5 if that zero is sharp. The strongest peak of energy loss can lie far higher. Over 8 eV ε₁ often grazes zero, so the plasmon can be many eV wide, and another zero could have counted. Its energy hasn't been tested against measurement.", "The remaining notes are on the crystal's structure and ground state.", "r²SCAN puts grey tin, the reference for Sn, about 0.1 eV per atom too far below white tin, the metal (against the real difference in Mehl et al., arXiv:2010.07168). So a metal's formation energy can be about 0.1 eV too high for each Sn atom, as our fit to measured intermetallics also finds, with a wide scatter. That changes its energy above the hull only where elemental Sn is a competing phase."], "values": {"unscreened_plasma_energy_of_free_electrons_eV": 3.72, "least_unscreened_plasma_energy_over_polarisations_eV": 3.06, "polarisation_of_plasmon_and_onset": "along c", "lowest_plasmon_eV": 13.5, "interband_onset_eV": null, "reflectance_percent": {"450 nm": 60, "550 nm": 64, "633 nm": 69, "650 nm": 69}, "permittivity_at_633_nm": {"ε1": -12, "ε2": 29}, "interband_ε2": {"0.5 eV": 127, "0.75 eV": 58, "1 eV": 33, "1.25 eV": 30, "1.5 eV": 33, "2 eV": 27, "3 eV": 15, "5 eV": 6.4}, "plasmonic_quality_−ε1/ε2_at_633_nm": 0.41, "colour_CIELAB": {"L*": 84, "a*": 1, "b*": 4, "C*": 4}, "sunlight_absorbed_by_an_opaque_piece_percent": 34, "daylight_through_a_10_nm_film_percent": 17, "width_of_hyperbolic_range_eV": 0.0, "absorption_of_a_small_sphere_in_water_um2_per_um3": {"400 to 700 nm": 14, "700 to 1350 nm": 3.4}, "mean_interband_ε2_from_800_to_2500_nm": 48}, "structure": {"cell": {"a": 8.781, "c": 4.471}, "sites": [["Mg", "6h", 0.5579, 0.1158, 0.25], ["Ir", "2c", "1/3", "2/3", 0.25], ["Sn", "6h", 0.1526, 0.3052, 0.25]], "relaxed_in": "r²SCAN", "starting_structure": "a calculated one from the Alexandria database"}, "ground_state": {"method": "r²SCAN", "program": "dft", "energy_above_hull_meV_per_atom": 94, "magnetic_order": "none"}, "notes_on_the_results": {"notes": ["The free electrons' plasma energy is 3.72 eV (3.1 across c and 4.8 along c). The plasmon is given for light polarised along c, where the crystal conducts best. With the transitions between bands, the lowest plasmon lies at 13.50 eV, where that polarisation's ε₁ rises through zero and ε₂, with the free electrons' part, is 0.52.", "Up to 8 eV, the mean ε₂ of the transitions between bands has a local peak of 41 at 1.7 eV. For light polarised along c, the ε₂ of the transitions between bands is already over 1 at 0.3 eV, the lowest energy that is looked at, so no onset is given. A clear window, in which it stays under 1 just above the plasmon, is looked for only where the plasmon lies under 5 eV.", "The absorption of a small sphere of it in water has no strong, clear peak between 0.5 and 5 eV, but rises to 74 μm² per μm³ by 5 eV. The sphere's plasmon needs ε₁ near −3.5 and a small ε₂.", "From 0.89 eV to 1.72 eV, ε₁ is negative for one polarisation and positive for another. But to count as hyperbolic it has to be larger in size than ε₂ in both, and no such range is 0.05 eV wide. Within that stretch it comes nearest at 1.44 eV, where ε is 16 + 37i across c and −19 + 21i along c."]}, "run_times": {"this_property": ["r²SCAN single point with independent-particle optics (14 atoms, 250 k-points, 186 bands, k·p interpolation between the k-points): 2.0 min on 4 vCPUs (AMD EPYC)."]}}